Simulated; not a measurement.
{"formula": "K4BaU3O12", "space_group": "Im-3m", "property": "band gap", "method": {"name": "HSE06, without phonons or spin–orbit coupling, but for the values that name the coupling", "program": "dft", "known_error": "In our three tests on gaps that end in an empty f level, HSE06 without spin–orbit coupling lay 0 to 1.1 eV above the measured optical gap."}, "notes": ["The change that spin–orbit coupling makes to the gap is from HSE06 made self-consistent with it.", "The remaining notes are on the crystal's structure and ground state.", "A real form can lie above another if it is made at high pressure or temperature. DFT can also misrank two forms, as r²SCAN puts rutile above anatase, and hcp Co above bcc."], "caution": "The crystal's structure or ground state is in some doubt; see the notes after the results.", "structure": {"cell": {"a": 8.825}, "sites": [["K", "8c", 0.25, 0.25, 0.25], ["Ba", "2a", 0, 0, 0], ["U", "6b", 0, 0.5, 0.5], ["O", "12d", 0.25, 0, 0.5], ["O", "12e", 0.2841, 0, 0]], "relaxed_in": "r²SCAN", "starting_structure": "a calculated one from the Materials Project"}, "values": {"band_gap_eV": 3.91, "gap_type": "direct", "valence_top_at": "Γ", "conduction_bottom_at": "Γ", "least_direct_gap_eV": 3.91, "band_gap_with_spin_orbit_eV": 3.17, "least_direct_gap_with_spin_orbit_eV": 3.17}, "ground_state": {"method": "r²SCAN", "program": "dft", "energy_above_hull_meV_per_atom": 35, "band_gap_eV": 2.24, "band_gap_with_spin_orbit_eV": 1.68, "magnetic_order": "none"}, "notes_on_the_results": {"notes": ["The conduction bands are as low at H, to within 0.01 eV.", "The remaining notes are on the crystal's structure and ground state.", "Another structure of this formula, one from the Materials Project in space group R-3m, lies 27 meV per atom below the crystal."]}, "run_times": {"this_property": ["HSE06 single point with band energies, 2 runs (20 atoms, 3×3×3 k-mesh): 59 s (bands at 1 k-point) and 80 s (bands at 3 k-points) on 16 vCPUs (AMD EPYC).", "HSE06+SOC single point with band energies (20 atoms, 3×3×3 k-mesh, bands at 1 k-point): 2.4 min on 32 vCPUs (AMD EPYC).", "Together these used 1.9 vCPU-hours."]}}